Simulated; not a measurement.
{"formula": "Ba2NdWO6", "space_group": "C2/m", "property": "band gap", "method": {"name": "HSE06, without phonons or spin–orbit coupling", "program": "our DFT code", "known_error": "In our one test on a magnet of a 4d or 5d metal HSE06's gap was about 2 eV wider than the measured one, and in 44 magnetic insulators of 3d metals it missed by 0.7 eV on average."}, "notes": ["Whether the gap is direct is judged in the zone of the magnetic cell, which is twice as large as the crystal's primitive cell and folds its bands.", "Real 4f levels can lie within the gap, and absorb light below it.", "Spin–orbit coupling, which is left out, may change this gap.", "An atomic sphere holds only a third to three quarters of a 4d or 5d ion's spin.", "The remaining notes are on the crystal's structure and ground state.", "Nd is calculated as trivalent, with its 4f electrons held in the core, so their moment and levels are left out. Its PAW file is pslibrary's, regenerated with an added f projector that was set by agreement with VASP.", "VASP's runs for spin–orbit coupling didn't start from the ground state's filling of the orbitals, and with a U they may have ended in others.", "The gap in r²SCAN+U may be too narrow, but a U on Mo or W can also open a gap in a crystal that is really a metal.", "The ground state's values with spin–orbit coupling are our DFT code's without it, plus the changes that VASP finds in r²SCAN+U, since our DFT code can't add it with our PAW files that hold 4f electrons in the core.", "The magnetic orders were compared without spin–orbit coupling, which is strong on W, and can change which is lowest.", "r²SCAN+U can choose the wrong magnetic order, or give one to a crystal that really has none.", "A U can give moments to a compound with one d electron that really has none, as it does the metal SrVO₃, and VO₂, whose ions really pair."], "caution": "Some of these results are doubtful; see the notes after them.", "values": {"band_gap_eV": 0.87, "gap_type": "indirect", "least_direct_gap_eV": 0.99, "band_gap_with_spin_orbit_eV": null, "sizes_of_the_largest_moments_within_atomic_spheres_μB": {"W": 0.4}}, "structure": {"cell": {"a": 10.381, "b": 6.091, "c": 6.127, "beta": 125.68}, "sites": [["Ba", "4i", 0.2481, 0, 0.7408], ["Nd", "2a", 0, 0, 0], ["W", "2d", 0, 0.5, 0.5], ["O", "4i", 0.2766, 0, 0.2173], ["O", "8j", 0.0327, 0.2661, 0.3023]], "relaxed_in": "r²SCAN+U (U = 3 eV on W)", "starting_structure": "a calculated one from the Alexandria database"}, "ground_state": {"method": "r²SCAN+U", "program": "our DFT code", "energy_above_hull_meV_per_atom": 17, "band_gap_eV": 1.02, "band_gap_with_spin_orbit_eV": 1.0, "magnetic_order_without_4f_moments": "antiferromagnetic"}, "notes_on_the_results": {"notes": ["HSE06 can hold up moments and open a false gap in a compound of a 4d or 5d metal that is really a metal, as many ruthenates and molybdates are.", "HSE06 with spin–orbit coupling isn't set up here for magnets. The change that the coupling makes in VASP's r²SCAN+U would leave a gap of 0.85 eV, but what it does to this partly filled shell there needn't hold in HSE06.", "The remaining notes are on the crystal's structure and ground state.", "The lowest calculated mixture of competing phases rests on the fitted energy of W, with which that metal's compounds are usually off by 0.1 eV for each of its atoms, and seldom by over 0.3. Alloys and other metal-rich compounds of W are left out in r²SCAN+U, and one of them might lower the mixture."]}, "run_times": {"this_property": ["Our DFT code, HSE06 single point with band energies, 2 runs (20 atoms, 24 k-points, bands at 5 k-points, spin-polarised): 8.6 to 8.9 min each on 16 vCPUs (Intel Xeon).", "Our DFT code, PBEsol+U single point, 2 runs (20 atoms, 8 k-points, spin-polarised): 19 to 25 s each on 4 vCPUs (Intel Xeon).", "Our DFT code, PBEsol+U search for the lowest filling of the orbitals (20 atoms, 8 k-points, spin-polarised, light settings): 94 s on 4 vCPUs (Intel Xeon).", "Together these used 4.8 vCPU-hours."]}}